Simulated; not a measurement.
{"formula": "Cd2GeCl6", "space_group": "P-31m", "property": "orbital make-up of the electronic states", "method": {"name": "r²SCAN+rVV10, with Löwdin's projections of the states", "program": "our DFT code", "known_error": "In our tests on 61 crystals, our DFT code and VASP agreed within 0.05 eV on a centre and 1 point on a share nine times in ten, but another choice of orbitals often changes a share by 10 to 60% of itself, and typically moves a centre by 0.1 eV, or by 0.3 for an early metal's d and 0.7 for a metal's p."}, "notes": ["Our DFT code projects the states on free atoms' orbitals, made orthogonal by Löwdin's method, and our own script averages over energy, so counts and shares are approximate.", "A shell's centre is the mean energy of the middle 80% of its filled states, over all its element's atoms, and its marks are the means around their 10% and 90% points. Its count includes its share of the bonds, so a formally empty shell has one too.", "In our tests against measurement (in arXiv:1505.05245 and arXiv:2007.11150), r²SCAN put the d states of Zn and Cd 1.6 to 3.2 eV too high.", "Energies are from the valence-band top, and states are counted down to −17 eV. A shell may have gaps between its marks, so its centre is a mean and needn't be a level. Weight in a distant band can pull a mark far out, and the centre too.", "The shares of the highest filled and the lowest empty state are means over any states that are degenerate with them. Those within 0.3 eV can differ, since a flatter band nearby can outweigh that state.", "The remaining notes are on the crystal's structure and ground state.", "The gap of a halide in r²SCAN+rVV10 is typically 25 to 35% too narrow, by our tests."], "caution": "Some of these results are doubtful; see the notes after them.", "values": {"filled_shells": {"Cd 4d": {"electrons_per_atom": 10.0, "centre_eV": -7.67, "lower_mark_eV": -7.9, "upper_mark_eV": -7.1}, "Ge 4s": {"electrons_per_atom": 2.0, "centre_eV": -5.72, "lower_mark_eV": -9.3, "upper_mark_eV": -0.3}, "Ge 4p": {"electrons_per_atom": 1.5, "centre_eV": null, "lower_mark_eV": null, "upper_mark_eV": -2.7}, "Cl 3p": {"electrons_per_atom": 5.5, "centre_eV": -2.68, "lower_mark_eV": -4.7, "upper_mark_eV": -1.4}}, "shares_within_0.3_eV_of_the_valence_band_top_percent": {"Cl 3p": 71, "Ge 4s": 27, "the rest": 1}, "shares_within_0.3_eV_of_the_conduction_band_bottom_percent": {"Cl 3p": 21, "Ge 4p": 4, "Ge 4s": 1, "the rest": 73}, "shares_of_the_highest_filled_state_percent": {"Cl 3p": 71, "Ge 4s": 27, "the rest": 1}, "shares_of_the_lowest_empty_state_percent": {"Cl 3p": 20, "Ge 4s": 1, "the rest": 79}}, "structure": {"cell": {"a": 6.668, "c": 5.838}, "sites": [["Cd", "2c", "1/3", "2/3", 0], ["Ge", "1a", 0, 0, 0], ["Cl", "6k", 0.338, 0, 0.248]], "relaxed_in": "r²SCAN+rVV10", "starting_structure": "a calculated one from the Alexandria database"}, "ground_state": {"method": "r²SCAN+rVV10", "program": "our DFT code", "energy_above_hull_meV_per_atom": 36, "magnetic_order": "none"}, "notes_on_the_results": {"notes": ["Part of Ge 4p lies far down, among the s bands, which pull its lower mark down to −15.1 eV, and can pull its centre too, which comes out at −5.26 eV, so neither is given as a value.", "The rest of the states lies in shells that aren't named, such as most elements' outer s, or in no orbital, as between the atoms. At the conduction-band bottom it is so large that the named shells are a poor description. Most metals' empty p shells aren't projected on, so their neighbours' counts and shares take in part of that weight."]}, "run_times": {"this_property": ["Our DFT code, r²SCAN+rVV10 single point with density of states (9 atoms, 5×5×5 k-mesh, 10×10×10 k-mesh for the density of states): 18 s on 16 vCPUs (Intel Xeon)."]}}